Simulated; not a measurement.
{"formula": "BaZn2Si2", "space_group": "I4/mmm", "property": "phonon spectrum", "method": {"name": "harmonic phonons by finite displacements in r²SCAN", "program": "The DFT code for the forces and phonopy 4.13 for the interpolation, with our own scripts for the force constants and sums", "known_error": "In our tests on crystals that r²SCAN makes metals without moments, the entropy at 298 K was typically 2% from the measured one and at worst 13% too low (13 crystals), the highest optical frequency at Γ, without any longitudinal shift, typically 4% and at worst 14% (14), and the zone's boundary wasn't tested."}, "notes": ["The force constants are from frozen waves at 10 distinct wavevectors, on a superlattice that is at least 12 Å across.", "The electrons are smeared by 0.15 eV, which weakens any anomaly that comes from the Fermi surface.", "The sums over the modes are given whether or not the crystal survives to each temperature, and leave out anharmonicity, thermal expansion and the electrons' part.", "The k-points can move a metal's low modes far: in our tests a denser mesh raised one by half in one metal, and made a large imaginary one real in another.", "An instability that the Fermi surface causes between the calculated wavevectors could be missed, as could a weak one to a uniform strain.", "The Debye temperature is that of a Debye spectrum with the same mean frequency, and can lie far from the usual one, which rests on the sound waves.", "The dispersion's lines are in the reciprocal axes of the conventional cell, and run from Γ up to the wave that doubles the primitive cell. A point with * is interpolated, which is least sure for the lowest branches, and can make a real mode imaginary.", "Wavevectors q are in the reciprocal axes of the conventional cell."], "caution": "The crystal's structure or ground state is in some doubt; see the notes after the results.", "values": {"has_imaginary_modes": false, "highest_frequency_cm-1": 373, "optical_frequencies_at_gamma_cm-1": [82, 82, 118, 121, 121, 130, 217, 217, 228, 239, 239, 373], "frequencies_at_zone_boundary_cm-1": {"q = (1/2, 0, 1/2)": [65, 81, 96, 101, 105, 114, 125, 140, 145, 223, 227, 244, 255, 273, 349], "q = (1/2, 1/2, 0)": [66, 95, 107, 114, 116, 123, 126, 134, 142, 233, 246, 255, 271, 274, 352], "q = (0, 0, 1)": [78, 78, 89, 89, 95, 96, 96, 134, 138, 236, 236, 243, 243, 243, 335]}, "dispersion_cm-1": {"(ζ, 0, 0)": {"ζ = 0": [0, 0, 0, 82, 82, 118, 121, 121, 130, 217, 217, 228, 239, 239, 373], "ζ = 1/4*": [50, 57, 82, 92, 98, 114, 121, 128, 133, 217, 223, 230, 246, 264, 363], "ζ = 1/2": [67, 83, 95, 100, 115, 116, 123, 138, 142, 224, 235, 244, 245, 275, 350], "ζ = 3/4*": [64, 92, 93, 94, 95, 116, 121, 132, 140, 233, 240, 241, 244, 261, 340], "ζ = 1": [78, 78, 89, 89, 95, 96, 96, 134, 138, 236, 236, 243, 243, 243, 335]}, "(ζ, ζ, 0)": {"ζ = 0": [0, 0, 0, 82, 82, 118, 121, 121, 130, 217, 217, 228, 239, 239, 373], "ζ = 1/8*": [35, 43, 61, 90, 95, 118, 120, 122, 132, 221, 221, 222, 248, 253, 368], "ζ = 1/4": [66, 67, 99, 108, 110, 113, 115, 132, 134, 221, 231, 232, 264, 271, 358], "ζ = 3/8*": [67, 87, 109, 112, 115, 116, 129, 135, 136, 228, 242, 247, 273, 274, 353], "ζ = 1/2": [66, 95, 107, 114, 116, 123, 126, 134, 142, 233, 246, 255, 271, 274, 352]}, "(0, 0, ζ)": {"ζ = 0": [0, 0, 0, 82, 82, 118, 121, 121, 130, 217, 217, 228, 239, 239, 373], "ζ = 1/4*": [27, 27, 38, 83, 83, 118, 118, 125, 131, 220, 220, 231, 239, 239, 368], "ζ = 1/2": [50, 50, 67, 86, 86, 112, 112, 132, 136, 228, 228, 237, 239, 239, 355], "ζ = 3/4*": [69, 69, 87, 89, 89, 103, 103, 134, 139, 234, 234, 241, 241, 242, 341], "ζ = 1": [78, 78, 89, 89, 95, 96, 96, 134, 138, 236, 236, 243, 243, 243, 335]}}, "density_of_states": {"bin_width_cm-1": 20, "percent_of_modes": [0, 0, 3, 6, 12, 20, 16, 3, 0, 0, 0, 13, 12, 8, 0, 0, 0, 6, 1]}, "mean_frequency_cm-1": 169, "mean_frequency_by_element_cm-1": {"Ba": 100, "Zn": 122, "Si": 250}, "debye_temperature_of_the_mean_frequency_K": 324, "widest_gap_cm-1": 64, "branch_groups": [{"branches": 9, "range_cm-1": [0, 153], "kinetic_energy_percent": {"Zn": 61, "Ba": 33}}, {"branches": 5, "range_cm-1": [217, 277], "kinetic_energy_percent": {"Si": 89}}, {"branches": 1, "range_cm-1": [335, 373], "kinetic_energy_percent": {"Si": 99}}], "zero_point_energy_meV_per_atom": 31.4, "vibrational_free_energy_meV_per_atom": {"50 K": 31, "100 K": 27, "200 K": 7, "298 K": -23, "600 K": -158, "1000 K": -398}, "vibrational_entropy_J_per_K_mol_atoms": {"50 K": 3.6, "100 K": 11.8, "200 K": 25.0, "298 K": 34.0, "600 K": 50.8, "1000 K": 63.5}, "isochoric_heat_capacity_J_per_K_mol_atoms": {"50 K": 7.7, "100 K": 15.8, "200 K": 21.7, "298 K": 23.3, "600 K": 24.5, "1000 K": 24.8}, "isochoric_specific_heat_at_298_K_J_per_g_K": 0.36, "mean_on_site_force_constant_N_per_m": {"Ba": 91, "Zn": 64, "Si": 110}, "rms_displacement_along_one_axis_at_298_K_Å": {"Ba": 0.087, "Zn": 0.102, "Si": 0.086}, "rms_displacement_along_one_axis_at_0_K_Å": {"Ba": 0.037, "Zn": 0.048, "Si": 0.052}, "rms_displacement_by_axis_at_298_K_Å": {"Ba": {"c": 0.1, "perpendicular to c": 0.08}, "Zn": {"c": 0.093, "perpendicular to c": 0.106}, "Si": {"c": 0.079, "perpendicular to c": 0.089}}}, "structure": {"cell": {"a": 4.492, "c": 10.128}, "sites": [["Ba", "2a", 0, 0, 0], ["Zn", "4d", 0, 0.5, 0.25], ["Si", "4e", 0, 0, 0.3794]], "relaxed_in": "r²SCAN", "starting_structure": "a calculated one from the Materials Project"}, "ground_state": {"method": "r²SCAN", "program": "dft", "energy_above_hull_meV_per_atom": 0, "magnetic_order": "none"}, "notes_on_the_results": {"notes": ["The zone's boundary is listed only where a wave doubles the cell. The softest mode there has 69% of its kinetic energy on Ba and 30% on Zn. Ba moves furthest.", "The remaining notes are on the crystal's structure and ground state.", "Learned potentials relaxed some other structures of this formula and put them higher, and DFT didn't calculate them, so one may still be lower."]}, "run_times": {"this_property": ["r²SCAN single point (5 atoms, 1,024 k-points): 14 s on 4 vCPUs (AMD EPYC).", "r²SCAN single point, 35 runs: from 14 s (5 atoms, 1,024 k-points) to 66 s (20 atoms, 256 k-points) on 16 vCPUs (AMD EPYC), summing to 21 min.", "phonopy, phonon spectrum and thermal properties from given force constants (5 atoms): 2 s on 4 vCPUs (AMD EPYC).", "phonopy, phonon density of states from given force constants (5 atoms): 2 s on 4 vCPUs (AMD EPYC).", "phonopy, phonon dispersion from given force constants (5 atoms): 2 s on 4 vCPUs (AMD EPYC).", "Together these used 5.6 vCPU-hours."]}}